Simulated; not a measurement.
{"formula": "K4Ge(P2S6)2", "space_group": "C2/c", "property": "relaxed structure and ground state", "method": {"name": "r²SCAN+rVV10", "program": "dft", "in_general": "The crystal is relaxed with density functional theory in a plane-wave PAW code, using r²SCAN+rVV10, with spin. That is r²SCAN, a meta-GGA functional, with the nonlocal rVV10 term for dispersion forces. DFT starts from a learned potential's guess (PET-MAD or PET-OMat) where that lies near the starting structure, and from the starting structure too where the guess goes far. A few collinear magnetic orders are tried wherever a moment survives, and the relaxation keeps the starting symmetry unless such an order lowers it. All this is at 0 K, for perfectly ordered crystals, without zero-point energy, spin–orbit coupling or a Hubbard U."}, "values": {"volume_Å3_per_atom": 25.31, "density_g_per_cm3": 2.3, "formation_energy_eV_per_atom": -0.794, "cohesive_energy_eV_per_atom": 3.6, "band_gap_eV": 2.44, "least_direct_gap_eV": 2.49, "magnetic_order": "none"}, "structure": {"cell": {"a": 11.992, "b": 7.764, "c": 23.176, "beta": 99.81}, "sites": [["K", "8f", 0.0972, 0.0883, 0.1857], ["K", "8f", 0.1845, 0.4766, 0.545], ["Ge", "4e", 0, 0.541, 0.25], ["P", "8f", 0.0963, 0.2844, 0.8748], ["P", "8f", 0.1494, 0.437, 0.3839], ["S", "8f", 0.0409, 0.2999, 0.4199], ["S", "8f", 0.0678, 0.323, 0.6789], ["S", "8f", 0.0789, 0.2067, 0.9532], ["S", "8f", 0.1444, 0.3748, 0.2918], ["S", "8f", 0.1915, 0.1484, 0.8289], ["S", "8f", 0.1906, 0.0686, 0.5777]], "relaxed_in": "r²SCAN+rVV10", "starting_structure": "a measured one from the Crystallography Open Database", "before_relaxation": {"space_group": "C2/c", "cell": {"a": 12.169, "b": 7.838, "c": 23.185, "beta": 100.19}, "sites": [["K", "8f", 0.0974, 0.0821, 0.1841], ["K", "8f", 0.1862, 0.4786, 0.5458], ["Ge", "4e", 0, 0.5367, 0.25], ["P", "8f", 0.0955, 0.2906, 0.874], ["P", "8f", 0.1473, 0.4357, 0.3834], ["S", "8f", 0.0406, 0.3019, 0.4192], ["S", "8f", 0.0655, 0.3275, 0.6797], ["S", "8f", 0.0764, 0.2097, 0.9511], ["S", "8f", 0.1413, 0.3722, 0.2922], ["S", "8f", 0.1899, 0.159, 0.8285], ["S", "8f", 0.1951, 0.0711, 0.5783]]}}, "measured": ["Measured at an unlisted temperature: a = 12.169 Å, b = 7.838 Å, c = 23.185 Å and β = 100.19° (Morris et al., Journal of the American Chemical Society, 2012; COD 4119038). The relaxed volume is 2.3% smaller. In the measured cell, the relaxed fractional coordinates put every atom within 0.09 Å of its measured place."], "notes_on_the_results": {"notes": ["Relaxed K₄Ge(P₂S₆)₂: space group C2/c, 42 atoms in the primitive cell, 25.31 Å³ per atom, 2.30 g/cm³", "Neighbours: K1 has 9 S at 3.15 to 3.88 Å [1 more S at 4.21 Å]. K2 has 10 S at 3.26 to 3.90 Å [1 more S at 4.66 Å]. Ge has 4 S (2 at 2.22 and 2 at 2.24 Å) [GeS₄ tetrahedron, angles 104 to 123°]. P1 and P2 have 3 S at 1.96 to 2.18 Å and 1 P at 2.25 Å. S1 has 1 P at 1.97 Å and 4 K (3 at 3.17 to 3.42 and 1 at 3.90 Å). S2 has 1 P at 2.16 Å, 1 Ge at 2.22 Å (P–S–Ge 95°) and 2 K at 3.21 and 3.81 Å. S3 has 1 P at 1.96 Å and 3 K (1 at 3.35, 1 at 3.36 and 1 at 3.80 Å). S4 has 1 P at 2.18 Å, 1 Ge at 2.24 Å (P–S–Ge 101°) and 3 K (1 at 3.29, 1 at 3.47 and 1 at 3.76 Å). S5 has 1 P at 1.99 Å and 4 K (2 at 3.32, 1 at 3.79 and 1 at 3.88 Å). S6 has 1 P at 1.97 Å and 3 K (1 at 3.15, 1 at 3.26 and 1 at 3.45 Å). The shortest K–P distance is 3.70 Å.", "Formation energy: −0.794 eV per atom, from bcc K (space group Im-3m), Ge (space group Fd-3m), black P (space group Cmce; measured enthalpies usually start from red P or else from white P, which lies higher) and orthorhombic S₈ (space group Fddd).", "Magnetism: no moments survive from a start with parallel spins.", "Band gap (r²SCAN+rVV10): 2.44 eV, indirect, from a point near k = (0.38, 0, −0.61) to a point near k = (0, 0.18, 0). At their nearest, the two edges' k-points lie 0.28 Å⁻¹ apart. The least direct gap is 2.49 eV, at Γ. Here k is in the reciprocal axes of the conventional cell."]}, "run_times": {"this_calculation": ["The learned potential PET-MAD, first guess at the structure, which DFT may not use (42 atoms): 14 s on 4 vCPUs (AMD EPYC).", "r²SCAN+rVV10 single point, 2 runs (42 atoms): 14 s (48 k-points) and 65 s (12 k-points, spin-polarised) on 16 vCPUs.", "r²SCAN+rVV10 relaxation (42 atoms, 12 k-points, 8 steps): 20 s on 16 vCPUs (AMD EPYC).", "r²SCAN+rVV10 single point with band energies, 3 runs (42 atoms, 12 k-points): from 24 s (bands at 25 k-points) to 39 s (bands at 15 k-points) on 16 vCPUs (Intel Xeon), summing to 1.7 min.", "Together these used 55 vCPU-minutes."]}}